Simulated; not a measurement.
{"formula": "La2RhPdP2", "space_group": "P-6m2", "property": "electric field gradients and quadrupole couplings", "method": {"name": "r²SCAN", "program": "dft", "known_error": "In our tests on 74 crystals, 83 quadrupole couplings of various elements lay typically 10% from the measured ones, and within 25% four times in five, though small ones can be far off."}, "notes": ["The gradients are for atoms at rest. Vzz is the tensor's principal value of largest size. A coupling is the size of eQVzz/h, for the isotope's tabulated quadrupole moment Q (Stone, IAEA, INDC(NDS)-0833, 2021). A site's number counts its element's sites in the structure's order."], "caution": "Some of these results are doubtful; see the notes after them.", "structure": {"cell": {"a": 4.188, "c": 8.256}, "sites": [["La", "2g", 0, 0, 0.2426], ["Rh", "1c", "1/3", "2/3", 0], ["Pd", "1f", "2/3", "1/3", 0.5], ["P", "1d", "1/3", "2/3", 0.5], ["P", "1e", "2/3", "1/3", 0]], "relaxed_in": "r²SCAN", "starting_structure": "a calculated one from the Open Quantum Materials Database"}, "values": {"sites": {"La": {"Vzz_1e21_V_per_m2": -4.81, "asymmetry": 0.0, "Vzz_axis": "along c", "isotope": "139La", "quadrupole_coupling_size_MHz": 24.0, "highest_NQR_line_MHz": 5.14}, "Rh": {"Vzz_1e21_V_per_m2": 12.9, "asymmetry": 0.0}, "Pd": {"Vzz_1e21_V_per_m2": null}, "P1": {"Vzz_1e21_V_per_m2": -4.12, "asymmetry": 0.0}, "P2": {"Vzz_1e21_V_per_m2": -3.03, "asymmetry": 0.0}}}, "ground_state": {"method": "r²SCAN", "program": "dft", "energy_above_hull_meV_per_atom": 6, "magnetic_order": "none"}, "notes_on_the_results": {"notes": ["In 10²¹ V/m², Vzz comes out as +16.8 (asymmetry 0.00) at Pd. That isn't given as a value, since it's what is left of large parts that cancel, on which our codes have disagreed.", "At Rh, P1 and P2, a coarser mesh of k-points may change the gradient by up to a quarter, or by 0.04 × 10²¹ V/m² where it is small."]}, "run_times": {"this_property": ["r²SCAN single point with electric field gradients (6 atoms, 4,000 k-points): 11 s on 16 vCPUs (AMD EPYC).", "r²SCAN single point with electric field gradients (6 atoms, 1,800 k-points): 24 s on 4 vCPUs (AMD EPYC).", "Together these used 4.5 vCPU-minutes."]}}